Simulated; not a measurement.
{"formula": "NbS2ICl", "space_group": "P-1", "property": "relaxed structure and formation energy", "method": {"name": "r²SCAN+rVV10", "program": "dft", "known_error": "On layered crystals in our tests, it missed measured formation enthalpies by 0.08 eV per atom and volumes by 1.9% on average. Its competing phases and elements may have used any of our builds. Put on one zero, their energies agreed within 0.13 meV per atom in nine of ten, but about one magnetic run in fifty ended in another state."}, "notes": ["The values with spin–orbit coupling rest on a further run, with no atom moved. All the others leave it out.", "The hull is built from a list of measured and predicted phases of these elements, in the same method. Most of those were relaxed by a learned potential and then loosely by DFT, which in a few left the potential's cell as it was.", "In our tests the cohesive energies of 22 transition metals missed by 0.4 eV per atom on average, and a compound carries its elements' errors in proportion.", "A label such as S1 counts that element's sites, in the structure's order.", "The formation energy is relative to bcc Nb, orthorhombic S₈, solid I₂ and Cl₂ molecules.", "Our list of phases has no other structure of this formula, so none was compared.", "The gap in r²SCAN+rVV10 is typically 20 to 30% too narrow, by our tests."], "structure": {"cell": {"a": 6.456, "b": 6.808, "c": 7.129, "alpha": 87.34, "beta": 68.91, "gamma": 60.71}, "sites": [["Nb", "2i", 0.1377, 0.1127, 0.4998], ["S", "2i", 0.1203, 0.9735, 0.1912], ["S", "2i", 0.2093, 0.7487, 0.6296], ["I", "2i", 0.2394, 0.4377, 0.2389], ["Cl", "2i", 0.3791, 0.1404, 0.7154]], "relaxed_in": "r²SCAN+rVV10", "before_relaxation": {"source": "a calculated one, made by putting other elements into a structure from the Materials Project or the Crystallography Open Database and relaxing it with the learned potential PET-OMat", "space_group": "P-1", "cell": {"a": 6.488, "b": 6.868, "c": 8.016, "alpha": 89.92, "beta": 70.1, "gamma": 62.16}, "sites": [["Nb", "2i", 0.1408, 0.1139, 0.4989], ["S", "2i", 0.1156, 0.9636, 0.225], ["S", "2i", 0.2056, 0.7593, 0.6135], ["I", "2i", 0.2373, 0.4325, 0.271], ["Cl", "2i", 0.3816, 0.1422, 0.6953]]}}, "values": {"formation_energy_eV_per_atom": -1.025, "energy_above_hull_meV_per_atom": 6, "cohesive_energy_eV_per_atom": 4.16, "band_gap_eV": 1.61, "gap_is_direct": false, "least_direct_gap_eV": 1.76, "density_g_per_cm3": 4.21, "volume_Å3_per_atom": 25.17, "magnetic_order": "none", "formation_energy_with_spin_orbit_eV_per_atom": -1.021, "band_gap_with_spin_orbit_eV": 1.58, "least_direct_gap_with_spin_orbit_eV": 1.75, "dimensions_of_bonding": 2, "is_polar": false, "nearest_neighbours_Å": {"S–S": 2.02, "Nb–S": 2.47, "Nb–Cl": 2.57, "Nb–I": 2.96}, "neighbours": {"Nb": "4 S (1 at 2.47, 1 at 2.48 and 2 at 2.49 Å), 2 Cl at 2.57 and 2.62 Å, 1 Nb at 2.86 Å and 2 I at 2.96 and 2.99 Å", "S1": "1 S at 2.02 Å and 2 Nb at 2.48 and 2.49 Å", "S2": "1 S at 2.02 Å and 2 Nb at 2.47 and 2.49 Å", "I": "2 Nb at 2.96 and 2.99 Å (103° apart)", "Cl": "2 Nb at 2.57 and 2.62 Å (106° apart)"}, "lowest_mixture_of_other_formulas": [{"formula": "NbS2Cl2", "space_group": "C2/m", "share_of_atoms": 0.5, "formation_energy_eV_per_atom": -1.283, "structure_is_from": "the Materials Project"}, {"formula": "NbS2I2", "space_group": "P-1", "share_of_atoms": 0.5, "formation_energy_eV_per_atom": -0.779, "structure_is_by_analogy": true}], "energy_above_that_mixture_meV_per_atom": 6}, "notes_on_the_results": {"notes": ["DFT reaches this structure both by itself and after a learned potential has taken the relaxation's first steps. No distortion of lower symmetry was looked for, except any that an order of spins or orbitals brings, so the crystal may be unstable against one.", "Through its 4 S, 2 I and 2 Cl, Nb shares a face with 1 Nb, and edges with 2 Nb.", "The strongest bonds, judged by their lengths, form layers, and the shortest contact between those is S–S at 3.52 Å.", "No moments survive from a start with parallel spins.", "The band gap is indirect, from the zone-boundary point k = (0, 0.5, 0) to the zone-boundary point k = (0.5, 0.5, 0). The least direct gap lies at a point near k = (0.39, 0.44, −0.16). Here k is in the reciprocal axes of the conventional cell."]}, "run_times": {"relaxation_and_ground_state": ["r²SCAN+rVV10 single point, 3 runs (10 atoms): from 7 s (3×3×3 k-mesh) to 20 s (48 k-points, spin-polarised) on 4 vCPUs, summing to 38 s.", "r²SCAN+rVV10 relaxation, 5 runs (10 atoms): from 8 s (48 k-points, 2 steps) to 35 s (48 k-points, 9 steps) on 4 vCPUs, summing to 1.7 min.", "r²SCAN+rVV10 single point with band energies, 3 runs (10 atoms, 48 k-points): from 14 s (bands at 15 k-points) to 58 s (bands at 155 k-points) on 4 vCPUs, summing to 87 s.", "r²SCAN+rVV10+SOC single point with band energies (10 atoms, 3×3×3 k-mesh, bands at 15 k-points): 27 s on 4 vCPUs (Intel Xeon Platinum 8375C).", "Together these used 17 vCPU-minutes."]}}